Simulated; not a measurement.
{"formula": "LaBr3", "space_group": "P6_3/m", "property": "electric field gradients and quadrupole couplings", "method": {"name": "r²SCAN+rVV10", "program": "our DFT code", "known_error": "In our tests on 74 crystals, 83 quadrupole couplings of various elements lay typically 10% from the measured ones, and within 25% four times in five, though small ones can be far off."}, "notes": ["The gradients are for atoms at rest. Vzz is the tensor's principal value of largest size. A coupling is the size of eQVzz/h, for the isotope's tabulated quadrupole moment Q (Stone, IAEA, INDC(NDS)-0833, 2021).", "The remaining notes are on the crystal's structure and ground state.", "Only estimates put some other structures of this formula higher, so one may still be lower. They rest partly on a stored DFT result in VASP's r²SCAN+rVV10, shifted by a fit to the scale of our DFT code's r²SCAN+rVV10, and partly on a structure that a learned potential relaxed, and DFT didn't.", "The gap of a halide in r²SCAN+rVV10 is typically 25 to 35% too narrow, by our tests."], "structure": {"cell": {"a": 7.964, "c": 4.509}, "sites": [["La", "2c", "1/3", "2/3", 0.25], ["Br", "6h", 0.3841, 0.086, 0.25]], "relaxed_in": "r²SCAN+rVV10", "starting_structure": "a measured one from the Crystallography Open Database"}, "values": {"sites": {"La": {"Vzz_1e21_V_per_m2": -3.27, "asymmetry": 0.0, "isotope": "139La", "quadrupole_coupling_size_MHz": 16.3, "highest_NQR_line_MHz": 3.49}, "Br": {"Vzz_1e21_V_per_m2": -8.53, "asymmetry": 0.55, "Vzz_axis": "at right angles to c", "isotope": "79Br", "quadrupole_coupling_size_MHz": 63.7, "highest_NQR_line_MHz": 33.4}}}, "ground_state": {"method": "r²SCAN+rVV10", "program": "our DFT code", "energy_above_hull_meV_per_atom": 0, "magnetic_order": "none"}, "notes_on_the_results": {"notes": ["By Löwdin's projections, Br's p orbital along the axis of Vzz holds 1.85 electrons, and the two across it 1.76 each on average. These counts move charge from anions to cations, so they compare only between sites with like neighbours, and to about 0.03 electron. In our tests an imbalance of under 0.2 electron followed the gradient poorly."]}, "run_times": {"this_property": ["Our DFT code, r²SCAN+rVV10 single point with electric field gradients (8 atoms, 200 k-points): 12 s on 4 vCPUs (AMD EPYC).", "Our DFT code, r²SCAN+rVV10 single point (8 atoms, 200 k-points): 13 s on 4 vCPUs (AMD EPYC).", "Together these used 1.7 vCPU-minutes."]}}